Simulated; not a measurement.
{"material": "5 layers of MoS₂, stacked as AbA BcB CaC BcB AbA", "series": ["5 layers of MoS₂: the stacking changes"], "method": "Plane-wave PAW DFT in VASP, with static nuclei and a dipole correction, for a free-standing stack. It's relaxed in r²SCAN+rVV10 at 380 eV and 12×12 k-points, and again in each of rev-vdW-DF2, optB86b-vdW and LDA, on that method's own lattice. The lattice is the lone layer's. HSE06-D3(BJ) gives single points on the r²SCAN+rVV10 structures, at 350 eV and 6×6 k-points. Levels are generalised Kohn–Sham ones, on the mesh and the lines of symmetry, or for HSE06 on its mesh and at the main method's edges and valleys. Spin–orbit coupling is left out unless it's named, and starts with spin were tried in r²SCAN+rVV10. Each layer's type of structure is assumed, and it may never have been made in that form. The stacking is chosen, and keeps its threefold symmetry. It needn't be the lowest. The FFT grids are set by hand, so that compared runs share them, and VASP warns wherever one is under its accurate size.", "definitions": "A stacking's letters are its planes' sites from the bottom, with capitals for the anions and a space between layers. Two layers are parallel if the sites run the same way from the first plane of each to its second. The binding energy is against the layers alone on the same lattice, per area of one interface, and a spacing is between the facing planes of atoms. The potential's step is the electrostatic potential in the vacuum above less that below, and so is positive where the dipole points up. An electron's vacuum level is that much higher below than above. The polarisation is the dipole per area, which is ε₀ times the step. The moved electrons are those that cross the middle of a gap as the layers are put together.", "known_errors": ["Against measurements, r²SCAN+rVV10's mean absolute error, as a share of their mean, is 16% for the steps of BN's and four dichalcogenides' parallel stacks of 2 to 6 layers (chiefly Wang et al., arXiv:2108.07659, and Cao et al., arXiv:2407.20303; 14 values, mostly too low; 18% in changes between like cases, with 13 of 16 the right way; mark met); 0.3% for hexagonal layers' lattice constants, against their bulk crystals' (11 values, mostly too high; 2.2% in changes between like cases, with 53 of 53 the right way; mark met); 1.6% for the distances between layers' middles, against their bulk crystals' (13 values, mostly too high; 3.4% in changes between like cases, with 67 of 67 the right way; mark met). The marks are our own, and were set beforehand.", "r²SCAN+rVV10's steps are 10% off measured ones in bilayers and 20% in thicker stacks, for BN and dichalcogenides. It puts MoS₂'s above those of WS₂, MoSe₂ and WSe₂, where the one study of all four puts it lowest.", "The LDA has no long-range dispersion. Its binding energies in an early sample of bilayers differ from r²SCAN+rVV10's by 34% (144 cases, mostly below, and 50% at worst).", "Band edges and gaps weren't checked against measurements. These methods' gaps, HSE06's included, are usually under a free layer's quasiparticle gap."], "layers": [{"layer": "MoS₂", "structure": "trigonal prismatic (H)", "r²SCAN+rVV10": {"own_lattice_constant_A": 3.171, "strain_percent": 0.0, "size_of_its_own_step_V": 0.0}}], "each_layer_against_the_one_below": ["parallel", "parallel", "parallel", "parallel"], "lattice_constant_A": {"r²SCAN+rVV10": 3.171, "rev-vdW-DF2": 3.163, "optB86b-vdW": 3.161, "LDA": 3.12}, "binding_energy_meV_per_A2": {"r²SCAN+rVV10": 22.13, "LDA": 12.6}, "spacings_from_the_bottom_A": {"r²SCAN+rVV10": [3.101, 3.093, 3.093, 3.101], "rev-vdW-DF2": [3.018, 3.017, 3.017, 3.018], "optB86b-vdW": [3.034, 3.033, 3.033, 3.034], "LDA": [2.889, 2.898, 2.898, 2.889]}, "potential's_step_mV": {"r²SCAN+rVV10": 0.0, "rev-vdW-DF2": 0.0, "optB86b-vdW": 0.0, "LDA": 0.0, "HSE06-D3(BJ)": 0.0}, "methods_agree_on_its_sign": "too small to tell", "polarisation_pC_per_m": {"r²SCAN+rVV10": 0.0, "rev-vdW-DF2": 0.0, "optB86b-vdW": 0.0, "LDA": 0.0, "HSE06-D3(BJ)": 0.0}, "rise_of_the_mean_potential_at_the_atoms_from_each_layer_to_the_next_mV": {"r²SCAN+rVV10": [-46.9, -54.9, 54.9, 46.9], "rev-vdW-DF2": [-52.8, -61.3, 61.3, 52.8], "rev-vdW-DF2 with spin–orbit coupling": [-52.8, -61.2, 61.2, 52.8], "optB86b-vdW": [-50.5, -58.0, 58.0, 50.5], "LDA": [-68.8, -80.4, 80.4, 68.8], "HSE06": [-43.3, -50.4, 50.4, 43.3]}, "electrons_moved_up_across_each_gap_1e12_per_cm2": {"r²SCAN+rVV10": [1.68, 1.78, -1.78, -1.68]}, "gap_eV": {"r²SCAN+rVV10": 1.056, "rev-vdW-DF2": 0.938, "rev-vdW-DF2 with spin–orbit coupling": 0.91, "optB86b-vdW": 0.969, "LDA": 0.797, "HSE06": 1.469}, "valence_and_conduction_edges_against_the_vacuum_above_eV": {"r²SCAN+rVV10": [-5.439, -4.383], "rev-vdW-DF2": [-5.438, -4.5], "rev-vdW-DF2 with spin–orbit coupling": [-5.435, -4.525], "optB86b-vdW": [-5.414, -4.445], "LDA": [-5.299, -4.501], "HSE06": [-5.683, -4.214]}, "their_places": {"r²SCAN+rVV10": ["Γ, with 4%, 24%, 44%, 24% and 4% on the layers from the bottom", "K, with 50%, 0%, 0%, 0% and 50% on the layers from the bottom"], "rev-vdW-DF2 with spin–orbit coupling": ["Γ, with 4%, 24%, 45%, 24% and 4% on the layers from the bottom", "0.56 of the way from Γ to K, with 15%, 24%, 22%, 24% and 15% on the layers from the bottom"], "HSE06": ["Γ, with 4%, 24%, 43%, 24% and 4% on the layers from the bottom", "K, with 50%, 0%, 0%, 0% and 50% on the layers from the bottom"]}, "r²SCAN+rVV10_structure": {"cell_A": [[2.7463, -1.5856, 0.0], [2.7463, 1.5856, 0.0], [0.0, 0.0, 43.0]], "fractional_positions": {"S": "0.0000 0.0000 0.1747; 0.0000 0.0000 0.2472; 0.3333 0.3333 0.3194; 0.3333 0.3333 0.3918; 0.6667 0.6667 0.4638; 0.6667 0.6667 0.5362; 0.3333 0.3333 0.6082; 0.3333 0.3333 0.6806; 0.0000 0.0000 0.7528; 0.0000 0.0000 0.8253", "Mo": "0.3333 0.3333 0.2110; 0.6667 0.6667 0.3556; 0.0000 0.0000 0.5000; 0.6667 0.6667 0.6444; 0.3333 0.3333 0.7890"}}, "run_times": ["r²SCAN+rVV10 relaxation in VASP, 3 runs (3 atoms): 91 to 119 s each on 8 vCPUs (AMD EPYC).", "r²SCAN+rVV10 relaxation in VASP (15 atoms): 839 s on 16 vCPUs (AMD EPYC).", "r²SCAN+rVV10 single point and bands in VASP (15 atoms): 318 s on 32 vCPUs (AMD EPYC).", "rev-vdW-DF2 relaxation in VASP, 3 runs (3 to 15 atoms): 71 to 827 s each on 8 vCPUs (AMD EPYC).", "rev-vdW-DF2 single point and bands in VASP (15 atoms): 264 s on 16 vCPUs (AMD EPYC).", "rev-vdW-DF2 single point and bands with spin–orbit coupling in VASP (15 atoms): 1,221 s on 32 vCPUs (AMD EPYC).", "optB86b-vdW relaxation in VASP, 3 runs (3 to 15 atoms): 59 to 684 s each on 8 vCPUs (AMD EPYC).", "optB86b-vdW single point and bands in VASP (15 atoms): 228 s on 16 vCPUs (Intel Xeon).", "LDA relaxation in VASP, 3 runs (3 to 15 atoms): 29 to 740 s each on 8 vCPUs (AMD EPYC).", "LDA single point and bands in VASP (15 atoms): 220 s on 16 vCPUs (AMD EPYC).", "r²SCAN+rVV10 single points with spin in VASP (15 atoms): 1,485 s on 16 vCPUs (AMD EPYC).", "r²SCAN+rVV10 single points of the layers, together and alone, in VASP (15 atoms): 375 s on 16 vCPUs (Intel Xeon).", "HSE06-D3(BJ) single point in VASP (15 atoms): 1,188 s on 32 vCPUs (AMD EPYC)."]}